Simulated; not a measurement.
{"formula": "Sr3AcFe2O8", "space_group": "Amm2", "property": "magnetic ground state among collinear orders", "method": {"name": "r²SCAN+U (U = 2.5 eV on Fe)", "program": "dft", "known_error": "On oxides and halides with a U in our tests, it told rightly whether a magnet has a net moment or is an antiferromagnet in 158 of 184, missed measured ordered moments by 0.3 μB on average, and gave an order to 10 of 11 that really have none."}, "notes": ["The moments are spins alone, and a site's is that within a sphere whose radius is about 0.4 of its atom's shortest bond.", "A label such as Fe1 counts that element's sites, in the structure's order.", "The values with spin–orbit coupling rest on a further run, with no atom moved and the spins started along c. All the others leave it out.", "In our tests on oxides, the gap in r²SCAN with a U missed measured ones by 0.5 eV on average, and was about as often too wide as too narrow."], "caution": "Some of these results are doubtful; see the notes after them.", "structure": {"cell": {"a": 5.484, "b": 5.484, "c": 12.732}, "sites": [["Sr", "2a", 0, 0, 0], ["Sr", "2a", 0, 0, 0.2835], ["Sr", "2b", 0.5, 0, 0.4977], ["Fe", "2a", 0, 0, 0.6352], ["Fe", "2b", 0.5, 0, 0.1382], ["Ac", "2b", 0.5, 0, 0.7845], ["O", "2a", 0, 0, 0.4803], ["O", "2a", 0, 0, 0.8026], ["O", "2b", 0.5, 0, 0.3021], ["O", "2b", 0.5, 0, 0.9783], ["O", "8f", 0.2537, 0.2493, 0.1415]], "relaxed_in": "r²SCAN+U (U = 2.5 eV on Fe)", "starting_structure": "a guess, made by putting other elements into another crystal's structure, and relaxing or resizing it with learned potentials"}, "values": {"magnetic_order": "antiferromagnetic", "kind_of_order_is_decided_in_this_method": true, "net_moment_μB_per_formula_unit": 0.0, "site_moments_μB": {"Fe1": [3.71, -3.71], "Fe2": [3.55, -3.55], "O1": [0.1, -0.1], "O2": [0.04, -0.04], "O3": [0.04, -0.04], "O4": [0.06, -0.06], "O5": [0.05, -0.05, 0.0]}, "with_spin_orbit": {"sizes_of_spin_moments_μB": {"Fe": {"from": 3.55, "to": 3.7}}}, "without_it_on_the_same_k_points": {"sizes_of_spin_moments_μB": {"Fe": {"from": 3.55, "to": 3.71}}}, "list_of_orders": [{"order": "spins opposed in none of the Fe1–Fe2 pairs at 3.85 Å, none of the Fe1–Fe1 pairs at 5.45 Å, none of the Fe2–Fe2 pairs at 5.45 Å, all of the Fe1–Fe2 pairs at 6.97 Å and all of the Fe2–Fe2 pairs at 7.00 Å", "energy_meV_per_magnetic_atom": -1.7}, {"order": "parallel spins", "energy_meV_per_magnetic_atom": 0}, {"order": "the ground state's order (spins opposed in half of the Fe1–Fe2 pairs at 3.85 Å, all of the Fe1–Fe1 pairs at 5.45 Å, half of the Fe2–Fe2 pairs at 5.45 Å, half of the Fe1–Fe2 pairs at 6.97 Å and none of the Fe2–Fe2 pairs at 7.00 Å)", "energy_meV_per_magnetic_atom": 10.2}, {"order": "spins opposed in all of the Fe1–Fe2 pairs at 3.85 Å, none of the Fe1–Fe1 pairs at 5.45 Å, none of the Fe2–Fe2 pairs at 5.45 Å, all of the Fe1–Fe2 pairs at 6.97 Å and none of the Fe2–Fe2 pairs at 7.00 Å", "energy_meV_per_magnetic_atom": 152}]}, "ground_state": {"method": "r²SCAN+U", "program": "dft", "energy_above_hull_meV_per_atom": 4}, "notes_on_the_results": {"notes": ["By their coarse meshes of k-points, the list's energies can be several meV off.", "Spins are opposed in half of the Fe1–Fe2 pairs at 3.88 Å and in all of the Fe1–Fe1 pairs at 5.48 Å. The pairs that O bridges at over 140° are Fe–O–Fe at 3.88 Å (176°), half opposed.", "This is the lowest state found from 13 collinear starts. The list's distances and energies, per Fe, are from rougher runs with fewer k-points, on the structure relaxed from parallel spins. With the two compared states relaxed and with the full k-points, this state lies 17.2 meV per Fe below parallel spins. The order that is lowest in the list ends 15.4 meV per Fe above this one. The list leaves out further states, from +10.3 up. In the list, the states at −1.7, 0 and +152 are metals.", "In its magnetic order, a distortion shifts atoms by up to 0.07 Å, which is averaged out in the structure that is given. Before that averaging, Fe2 has 6 O at 1.88 to 2.09 Å; Fe1 has 6 O at 1.92 to 2.13 Å.", "The electrons with a U may settle in several states, and this is the lowest that a search found in this cell."]}}